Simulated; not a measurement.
{"material": "amorphous As₅Te₈₁Se₁₄", "family": "infrared chalcogenide glasses", "design": {"base": "Te", "second": "Se", "second_percent": 14, "third": "As", "third_percent": 5, "fourth": null, "fourth_percent": 0}, "nominal_atomic_percent": {"As": 5.0, "Se": 14.0, "Te": 81.0}, "method": "One cell of this glass. A learned potential (a NEP) made a melt of about 100 atoms at 1400 K. The DFT code then cooled it on r²SCAN+rVV10's own forces, from 1200 to 300 K at 14 K/ps under 0.3 GPa, at Γ, with large-core PAW datasets, a cutoff of 300 eV, a smearing of 0.15 eV, steps of 10 fs and a loose convergence of the electrons. It then relaxed the atoms and the volume at 0 K, with its usual datasets. One cell's values scatter about the glass's. The load was chosen to bring six trial glasses near their measured densities when a learned potential cooled them. So fast a quench leaves more disorder than a real glass has, and the composition may really crystallise or unmix. The DFT code calculated the cells in r²SCAN+rVV10 at Γ, without spin. A cell counts as relaxed if no force is over 0.15 eV/Å. A learned potential proposes how the ions follow a strain or a field, and directions in which it slides are pinned. That can leave one cell's modulus a fifth too high. The moduli are Voigt's averages, an upper bound. Neighbours are counted within 0.4 Å of the sum of their covalent radii but not across four-membered rings, and their means are over the atoms. The mean bond length averages each kind of bond's median. The formation energy is from the elements' crystals, in the same build and at the same cutoff but on their own k-meshes, with no correction. The electrons' responses are plain r²SCAN's. ε∞ and the Born charges are by perturbation theory, on a shifted 2×2×2 mesh. The spectrum is the DFT code's, of independent electrons on a 2×2×2 mesh, with the empty bands raised by HSE06's shift. Tauc's line is fitted where α is 100,000 to 400,000 per cm. The index is at 1550 nm, from that spectrum alone. The index leaves out the defects' absorption, below the Tauc gap or under 0.25 eV in r²SCAN. From that cut up to the foot of the range of Tauc's fit, or to 0.2 eV above the cut if that is higher, ε₂ is capped by a curve of Tauc's form, (1 − cut/E)², which is scaled to meet the spectrum there, so that ε₂ falls to zero with no step. That shape is a choice. The cut, and the share of ε₂ that the cap keeps, are the whole glass's. A nearly gapless cell's index can be a fifth from the others'. In plain r²SCAN this cell's gap is 0.29 eV at Γ, but 0.01 eV on the spectrum's mesh, so a gap at Γ overstates its band gap.", "check_against_measurements": "None of these values has been checked against measurements.", "atoms_in_the_cell": {"As": 6, "Se": 14, "Te": 82}, "density_g_per_cm3": 5.446, "youngs_modulus_gpa": null, "mean_coordination": 2.157, "mean_bond_length_angstrom": 2.72, "formation_energy_ev_per_atom": 0.111, "refractive_index": 4.4, "tauc_gap_ev": 0.649, "bulk_modulus_gpa": null, "shear_modulus_gpa": null, "hse06_gap_between_levels_at_gamma_ev": 0.391, "failures": ["It gave no response to a field. Its gap in r²SCAN is under 0.25 eV, at Γ or on a 2×2×2 mesh, which is too narrow for a response to a field."], "structure_relaxed_by_dft": {"cubic_cell_side_angstrom": 15.417, "positions_angstrom": {"As": [[6.33, 0.042, 14.961], [9.835, 9.215, 12.326], [9.802, 11.357, 3.454], [15.142, 8.382, 8.354], [9.876, 11.322, 9.259], [11.314, 8.199, 8.275]], "Se": [[11.306, 1.158, 6.28], [1.976, 15.406, 6.903], [0.07, 10.479, 7.058], [0.04, 0.268, 14.72], [1.887, 9.276, 4.344], [11.995, 10.506, 8.474], [14.397, 10.386, 11.898], [14.599, 12.802, 0.812], [6.906, 12.84, 10.893], [4.698, 3.138, 7.585], [13.483, 3.297, 0.335], [14.022, 0.864, 9.439], [4.921, 3.112, 12.124], [5.08, 7.962, 2.648]], "Te": [[4.406, 12.451, 11.407], [0.2, 3.629, 6.825], [13.206, 1.055, 11.853], [11.767, 10.649, 5.13], [2.358, 11.445, 7.598], [1.152, 11.599, 14.892], [11.534, 3.944, 14.234], [10.792, 11.647, 14.914], [13.175, 13.135, 5.466], [1.648, 7.676, 13.942], [13.436, 7.624, 6.567], [8.831, 8.867, 9.926], [10.611, 11.694, 11.769], [1.691, 6.886, 7.448], [6.991, 5.601, 10.885], [2.89, 6.368, 9.876], [2.341, 1.083, 0.463], [3.91, 13.039, 1.171], [13.116, 3.804, 8.398], [1.902, 13.841, 8.958], [0.706, 8.499, 11.504], [7.305, 11.022, 1.293], [7.511, 1.408, 4.429], [5.455, 5.702, 7.426], [7.052, 1.53, 10.19], [3.48, 14.741, 12.735], [15.318, 10.208, 3.114], [11.963, 7.78, 11.796], [8.645, 5.966, 13.192], [10.948, 2.003, 2.403], [12.591, 14.168, 3.012], [14.088, 13.668, 9.064], [8.719, 8.738, 0.66], [6.155, 11.779, 14.286], [6.105, 10.8, 8.249], [2.337, 13.44, 3.388], [12.842, 13.572, 14.6], [2.133, 4.839, 2.284], [7.77, 12.044, 6.035], [0.026, 4.327, 14.542], [10.13, 0.797, 14.405], [5.022, 8.846, 6.566], [9.648, 8.445, 6.223], [3.884, 5.651, 4.383], [9.348, 5.263, 9.516], [6.905, 6.771, 15.203], [12.367, 2.8, 4.608], [15.347, 5.799, 3.713], [5.435, 13.088, 4.937], [11.253, 13.97, 8.684], [3.52, 1.303, 10.826], [2.867, 9.031, 1.94], [3.899, 4.338, 14.112], [14.109, 7.742, 2.287], [4.242, 9.347, 10.085], [8.297, 14.121, 13.889], [6.282, 9.786, 4.207], [8.99, 2.102, 6.704], [1.481, 0.725, 2.967], [5.525, 8.212, 12.286], [11.136, 6.358, 0.118], [9.104, 4.186, 2.294], [9.751, 2.374, 10.191], [10.637, 15.09, 11.151], [9.651, 5.603, 6.162], [5.495, 0.308, 5.948], [10.548, 6.155, 3.489], [6.907, 5.399, 5.107], [7.697, 2.235, 15.312], [15.141, 0.966, 6.132], [3.081, 3.176, 5.565], [14.297, 5.415, 10.321], [0.523, 2.027, 12.972], [0.567, 12.393, 12.346], [1.301, 4.111, 10.508], [11.69, 10.474, 1.864], [6.25, 14.403, 2.034], [9.875, 13.977, 3.287], [13.093, 7.906, 14.302], [3.831, 9.483, 14.162], [6.861, 14.542, 8.861], [4.914, 3.02, 0.906]]}}, "notes_on_the_results": {"why_null": "Values of youngs_modulus_gpa, bulk_modulus_gpa and shear_modulus_gpa that aren't known to be sound are left out."}, "run_times": ["melt and quench on a learned NEP in LAMMPS, and an anneal on PET-MAD-S 1.6, of which only 4 hot melts are used here, 6 runs (97 to 102 atoms): 987 to 1,106 s each on 4 vCPUs (AMD EPYC).", "r²SCAN+rVV10 dynamics in the DFT code, for one of a quench's four stages, 16 runs (97 to 102 atoms): 183 to 274 s each on one H100.", "r²SCAN+rVV10 relaxation, 4 runs (97 to 102 atoms): 409 to 620 s each on 8 vCPUs (Intel Xeon).", "r²SCAN optical spectrum and HSE06 levels in the DFT code, 4 runs (97 to 102 atoms): 216 to 334 s each on 16 vCPUs (AMD EPYC, Intel Xeon).", "r²SCAN+rVV10 elastic constants in the DFT code, with the ions' moves proposed by the learned potential PET-MAD-S 1.6, 4 runs (97 to 102 atoms): 317 to 637 s each on 16 vCPUs (AMD EPYC).", "r²SCAN response to a field in the DFT code, 3 runs (97 to 102 atoms): 32 to 41 s each on one H100.", "r²SCAN+rVV10 force constants in the DFT code, along moves proposed by the learned potential PET-MAD-S 1.6, 3 runs (97 to 102 atoms): 203 to 276 s each on 16 vCPUs (AMD EPYC)."]}